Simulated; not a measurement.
{"formula": "K2CeUO6", "space_group": "Fm-3m", "property": "relaxed structure and formation energy", "method": {"name": "r²SCAN", "program": "dft", "known_error": "On compounds of Pa to Cm in our tests, with or without rVV10, it missed over 50 measured formation enthalpies by 0.07 to 0.08 eV per atom and 147 volumes by 2.2% on average. Its competing phases and elements may have used any of our builds. Put on one zero, their energies agreed within 0.13 meV per atom in nine of ten, but about one magnetic run in fifty ended in another state."}, "notes": ["A learned potential took the relaxation's first steps, and DFT finished it. No distortion of lower symmetry was looked for, except any that an order of spins or orbitals brings, so the crystal may be unstable against one.", "The values with spin–orbit coupling rest on a further run, with no atom moved. All the others leave it out. With Pa to Cm we haven't tested the coupling's effect on the formation energy against measurement, and it can differ much between functionals and between programs.", "The hull is built from a list of measured and predicted phases of these elements, in the same method. Most of those were relaxed by a learned potential and then loosely by DFT, which in a few left the potential's cell as it was.", "In our tests the cohesive energies of Th to Cm missed by up to 1 eV per atom.", "The formation energy is relative to bcc K, fcc Ce, α-U and O₂ molecules.", "Our list of phases has no other structure of this formula, so none was compared.", "Uranium has no stable isotope, so this crystal is radioactive.", "Where empty 5f levels set the gap, that in r²SCAN can be far narrower than a hybrid functional's, and we haven't tested it against measurement.", "With spin–orbit coupling a gap in r²SCAN is usually too narrow, so it needn't be nearer the real one than the gap without."], "values": {"formation_energy_eV_per_atom": -3.08, "energy_above_hull_meV_per_atom": 32, "cohesive_energy_eV_per_atom": 5.9, "band_gap_eV": 2.21, "gap_is_direct": true, "least_direct_gap_eV": 2.21, "density_g_per_cm3": 5.68, "volume_Å3_per_atom": 16.16, "magnetic_order": "none", "formation_energy_with_spin_orbit_eV_per_atom": -3.109, "band_gap_with_spin_orbit_eV": 1.71, "least_direct_gap_with_spin_orbit_eV": 1.71, "dimensions_of_bonding": 3, "is_polar": false, "nearest_neighbours_Å": {"U–O": 2.08, "Ce–O": 2.24, "K–O": 3.06}, "neighbours": {"K": "12 O at 3.06 Å [KO₁₂ cuboctahedron]", "Ce": "6 O at 2.24 Å [CeO₆ octahedron]", "U": "6 O at 2.08 Å [UO₆ octahedron]", "O": "1 U at 2.08 Å, 1 Ce at 2.24 Å and 4 K at 3.06 Å"}, "shortest_distances_of_other_pairs_Å": {"K–Ce": 3.74, "K–U": 3.74}, "lowest_mixture_of_other_formulas": [{"formula": "K2UO4", "space_group": "I4/mmm", "share_of_atoms": 0.7, "formation_energy_eV_per_atom": -2.853, "structure_is_from": "the Materials Project"}, {"formula": "CeO2", "space_group": "Fm-3m", "share_of_atoms": 0.3, "formation_energy_eV_per_atom": -3.718, "structure_is_from": "the Materials Project"}], "energy_above_that_mixture_meV_per_atom": 32}, "structure": {"cell": {"a": 8.646}, "sites": [["K", "8c", 0.25, 0.25, 0.25], ["Ce", "4a", 0, 0, 0], ["U", "4b", 0.5, 0.5, 0.5], ["O", "24e", 0.2594, 0, 0]], "relaxed_in": "r²SCAN", "before_relaxation": {"source": "a calculated one from the Alexandria database", "space_group": "Fm-3m", "cell": {"a": 8.706}, "sites": [["K", "8c", 0.25, 0.25, 0.25], ["Ce", "4a", 0, 0, 0], ["U", "4b", 0.5, 0.5, 0.5], ["O", "24e", 0.2594, 0, 0]]}}, "notes_on_the_results": {"notes": ["Through its 6 O, Ce shares corners with 6 U. Through its 6 O, U shares corners with 6 Ce. That count leaves out K.", "No moments survive from a start with parallel spins.", "The band gap is direct, at Γ."]}, "run_times": {"relaxation_and_ground_state": ["The learned potential PET-OMat, first guess at the structure, which DFT may not use (10 atoms): 11 s on 4 vCPUs (AMD EPYC).", "r²SCAN single point, 3 runs (10 atoms): from 7 s (4×4×4 k-mesh) to 12 s (4×4×4 k-mesh, spin-polarised) on 4 vCPUs (Intel Xeon), summing to 27 s.", "r²SCAN relaxation (10 atoms, 4×4×4 k-mesh, 4 steps): 20 s on 4 vCPUs (Intel Xeon).", "r²SCAN single point with band energies, 2 runs (10 atoms, 4×4×4 k-mesh): 6 s (bands at 2 k-points) and 10 s (bands at 32 k-points) on 4 vCPUs (Intel Xeon).", "r²SCAN+SOC single point with band energies (10 atoms, 4×4×4 k-mesh, bands at 7 k-points): 15 s on 4 vCPUs (Intel Xeon).", "r²SCAN+SOC single point with band energies (10 atoms, 4×4×4 k-mesh, with a search for the band edges over many further k-points): 6 s on 16 vCPUs (Intel Xeon).", "Together these used 7.5 vCPU-minutes."]}}